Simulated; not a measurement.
{"formula": "YFeO3", "space_group": "P6_3/mmc", "property": "infrared spectrum", "method": {"name": "r²SCAN+U (U = 2.5 eV on Fe), from the harmonic vibrations at Γ and the Born charges, with those charges from Berry phases, and with the electronic permittivity in HSE06", "program": "dft", "known_error": "In our tests of r²SCAN on 200 measured infrared and Raman lines of 41 crystals, half of the frequencies were within 1.6% and nine in ten within 7%, soft ones worst, but no intensity was compared with a measurement; none of those tests was on a magnet."}, "notes": ["In our tests HSE06's electronic permittivity was 5% below the measured one in MnO, and 7 to 25% below PBEsol+U's in four oxides.", "By symmetry, the optical modes are A1g + E1g + 3E2g, seen in Raman spectra alone; 3A2u + 3E1u, seen in infrared spectra alone; and 3B1g + 2B2u + 2E2u, seen in neither.", "Only a few kinds of bond are examined in naming a mode's motion, so it may also stretch others.", "The magnetic order has less symmetry than the atoms, and the modes are averaged over its domains, so any splitting that it causes is left out.", "The lines are at their harmonic, transverse frequencies. Stability away from Γ wasn't calculated. Intensities are areas, averaged over directions and for a mole of the formula as it's written. A relative one has the largest as 100, and is null where symmetry forbids the line. Brackets give the direction of the field that is absorbed. Only the main shares of the kinetic energy are given.", "The remaining notes are on the crystal's structure and ground state.", "In our tests on oxides, the gap in r²SCAN with a U missed measured ones by 0.5 eV on average, and was about as often too wide as too narrow.", "r²SCAN+U can choose the wrong magnetic order, or give one to a crystal that really has none."], "caution": "The crystal's structure or ground state is in some doubt; see the notes after the results.", "structure": {"cell": {"a": 3.526, "c": 11.719}, "sites": [["Y", "2a", 0, 0, 0], ["Fe", "2c", "1/3", "2/3", 0.25], ["O", "2b", 0, 0, 0.25], ["O", "4f", "1/3", "2/3", 0.0856]], "relaxed_in": "r²SCAN+U (U = 2.5 eV on Fe)", "starting_structure": "a calculated one from the Materials Cloud three-dimensional crystals database, as copied in the data set Massive Atomic Diversity"}, "values": {"infrared_active_lines": 6, "strongest_line_cm-1": 336, "its_intensity_km_per_mol": 2592, "total_intensity_km_per_mol": 4558, "highest_polar_longitudinal_frequency_cm-1": 729, "lines": [{"frequency_cm-1": 98, "symmetry": "E2u", "relative_intensity": null, "raman_active": false, "kinetic_energy": "Y 84%, O 16%"}, {"frequency_cm-1": 113, "symmetry": "E2g", "relative_intensity": null, "raman_active": true, "kinetic_energy": "Fe 87%"}, {"frequency_cm-1": 126, "symmetry": "A2u (∥ c)", "relative_intensity": 19, "raman_active": false, "kinetic_energy": "O 54%, Y 40%"}, {"frequency_cm-1": 139, "symmetry": "E1u (⊥ c)", "relative_intensity": 0, "raman_active": false, "kinetic_energy": "Fe 57%, Y 35%"}, {"frequency_cm-1": 169, "symmetry": "B1g", "relative_intensity": null, "raman_active": false, "kinetic_energy": "Fe 53%, O 47%"}, {"frequency_cm-1": 172, "symmetry": "B2u", "relative_intensity": null, "raman_active": false, "kinetic_energy": "Y 93%"}, {"frequency_cm-1": 336, "symmetry": "E1u (⊥ c)", "relative_intensity": 100, "raman_active": false, "kinetic_energy": "O 76%, Y 17%"}, {"frequency_cm-1": 357, "symmetry": "E2u", "relative_intensity": null, "raman_active": false, "kinetic_energy": "O 84%, Y 16%"}, {"frequency_cm-1": 381, "symmetry": "E2g", "relative_intensity": null, "raman_active": true, "kinetic_energy": "O 89%", "motion": "stretches Fe–O"}, {"frequency_cm-1": 401, "symmetry": "A2u (∥ c)", "relative_intensity": 12, "raman_active": false, "kinetic_energy": "Fe 58%, O 30%"}, {"frequency_cm-1": 409, "symmetry": "B1g", "relative_intensity": null, "raman_active": false, "kinetic_energy": "O 73%, Fe 27%"}, {"frequency_cm-1": 427, "symmetry": "E1u (⊥ c)", "relative_intensity": 5, "raman_active": false, "kinetic_energy": "O 92%", "motion": "stretches Fe–O"}, {"frequency_cm-1": 429, "symmetry": "E1g", "relative_intensity": null, "raman_active": true, "kinetic_energy": "O 100%"}, {"frequency_cm-1": 453, "symmetry": "E2g", "relative_intensity": null, "raman_active": true, "kinetic_energy": "O 98%", "motion": "stretches Fe–O"}, {"frequency_cm-1": 504, "symmetry": "A2u (∥ c)", "relative_intensity": 41, "raman_active": false, "kinetic_energy": "O 90%", "motion": "stretches Fe–O"}, {"frequency_cm-1": 653, "symmetry": "B2u", "relative_intensity": null, "raman_active": false, "kinetic_energy": "O 93%", "motion": "stretches Fe–O"}, {"frequency_cm-1": 654, "symmetry": "A1g", "relative_intensity": null, "raman_active": true, "kinetic_energy": "O 100%", "motion": "stretches Fe–O"}, {"frequency_cm-1": 719, "symmetry": "B1g", "relative_intensity": null, "raman_active": false, "kinetic_energy": "O 80%, Fe 20%", "motion": "stretches Fe–O"}]}, "ground_state": {"method": "r²SCAN+U", "program": "dft", "energy_above_hull_meV_per_atom": 43, "magnetic_order": "antiferromagnetic"}, "notes_on_the_results": {"notes": ["The Born charges, as means over directions and each element's atoms, are 3.95 for Y, 3.41 for Fe and −2.45 for O. A line's dipole needn't follow from the mean Born charges, since their principal values run from −3.17 to −1.59 for O.", "The remaining notes are on the crystal's structure and ground state.", "The crystal lies 43 meV per atom above another structure of this formula, a measured one (COD 2101386) in space group Pnma.", "A non-collinear magnetic order, of which none was calculated, is likely to be lower.", "In its magnetic order, a distortion shifts atoms by up to 0.03 Å, which is averaged out in the structure that is given."]}, "run_times": {"this_property": ["r²SCAN+U finite-difference Γ-point phonons with their ground state (20 atoms, 64 k-points, spin-polarised): 7.4 min on 16 vCPUs (AMD EPYC).", "r²SCAN+U single point with Berry-phase polarisation, 13 runs (20 atoms, 120 k-points, spin-polarised): 82 s to 3.0 min each on 16 vCPUs (AMD EPYC), summing to 25 min.", "HSE06 single point (20 atoms, 24 k-points, spin-polarised): 32 s on 16 vCPUs (AMD EPYC).", "HSE06 DFPT permittivity and Born charges with their ground state (20 atoms, 24 k-points, spin-polarised): 14 min on 32 vCPUs (AMD EPYC).", "Together these used 16 vCPU-hours."]}}